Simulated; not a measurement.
{"formula": "NbVS5", "space_group": "P2_1/m", "property": "magnetic moments under pressure", "method": {"name": "r²SCAN+rVV10, from cells of slightly less and more volume with the shape and atoms relaxed, at 0 K", "program": "dft", "known_error": "In our tests of r²SCAN on three strongly magnetic metals, the net moment's fall with pressure was within 12% of the measured one in two of them, but three times too small in YFe₂, and in 29 crystals whose d ln m/d ln V was 1 or more, another meta-GGA found no magnetic order in half, and typically differed by a factor of two in the rest."}, "notes": ["Its molecules, chains or layers are only weakly bound to one another, so the modulus, and any slope per GPa, is rough.", "The remaining notes are on the crystal's structure and ground state.", "Without a U, r²SCAN+rVV10 can turn an insulating sulfide or selenide with moments into a metal, as r²SCAN did GaV₄S₈ in our tests, though most such metals had no gap in HSE06 either.", "r²SCAN+rVV10 can give a metal moments that are too large, or that the real one lacks, and can choose the wrong order."], "caution": "The crystal's structure or ground state is in some doubt; see the notes after the results.", "structure": {"cell": {"a": 8.802, "b": 3.348, "c": 9.905, "beta": 114.95}, "sites": [["Nb", "2e", 0.2225, 0.25, 0.1373], ["V", "2e", 0.9339, 0.25, 0.5942], ["S", "2e", 0.2632, 0.25, 0.4103], ["S", "2e", 0.5412, 0.25, 0.7545], ["S", "2e", 0.6584, 0.25, 0.9825], ["S", "2e", 0.8523, 0.25, 0.3427], ["S", "2e", 0.9891, 0.25, 0.8647]], "relaxed_in": "r²SCAN+rVV10", "starting_structure": "a guess, made by putting other elements into another crystal's structure, and relaxing or resizing it with learned potentials"}, "values": {"log_moment_slope_with_log_volume": 0.19, "hydrostatic_bulk_modulus_GPa": 34.4}, "ground_state": {"method": "r²SCAN+rVV10", "program": "dft", "energy_above_hull_meV_per_atom": 0, "magnetic_order": "ferromagnetic", "kind_of_order_is_decided_in_this_method": false}, "notes_on_the_results": {"notes": ["With 2% less and more volume (steps of 0.02 in ln V), and the shape and atoms relaxed, in the same magnetic order, the pressure changes by +0.77 and −0.61 GPa, which is a bulk modulus of 34.4 GPa. Each 1% of volume changes a by 0.55%, b by 0.11% and c by 0.19%, and the angles too.", "The integral of the spin density's size, which is 0.29 μB per atom, changes by −0.38% when squeezed and by +0.38% when stretched, so d ln m/d ln V is 0.19. The net moment changes by +0.002 and −0.001 μB per formula unit.", "The remaining notes are on the crystal's structure and ground state.", "The magnetic order is undecided, since the lowest states are too close to rank with confidence."]}, "run_times": {"this_property": ["r²SCAN+rVV10 relaxation in a fixed cell, 9 runs (14 atoms, 320 k-points, spin-polarised): from 39 s (2 steps) to 1.8 min (5 steps) on 16 vCPUs (AMD EPYC), summing to 10 min."]}}